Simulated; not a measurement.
{"formula": "Hf5Co2Au", "space_group": "I4/mcm", "property": "orbital make-up of the electronic states", "method": {"name": "r²SCAN, with Löwdin's projections of the states", "program": "our DFT code", "known_error": "In our tests on 61 crystals, our DFT code and VASP agreed within 0.05 eV on a centre and 1 point on a share nine times in ten, but another choice of orbitals often changes a share by 10 to 60% of itself, and typically moves a centre by 0.1 eV, or by 0.3 for an early metal's d and 0.7 for a metal's p."}, "notes": ["Our DFT code projects the states on free atoms' orbitals, made orthogonal by Löwdin's method, and our own script averages over energy, so counts and shares are approximate.", "A shell's centre is the mean energy of the middle 80% of its filled states, over all its element's atoms, and its marks are the means around their 10% and 90% points. Its count includes its share of the bonds, so a formally empty shell has one too.", "Energies are from the Fermi level, and states are counted down to −12 eV, or −17 for Hf 5d. A shell may have gaps between its marks, so its centre is a mean and needn't be a level. Weight in a distant band can pull a mark far out, and the centre too.", "Densities of states are of both spins, and are converged to about 5%, except beside narrow peaks and in dips. Those at the Fermi level are averaged over about 0.1 eV, so beside a steep edge they take in its tail.", "The rest of the states lies in shells that aren't named, such as most elements' outer s, or in no orbital, as between the atoms. Most metals' empty p shells aren't projected on, so their neighbours' counts and shares take in part of that weight.", "These states are calculated without spin–orbit coupling, which would split Au 5d and Hf 5d.", "The remaining notes are on the crystal's structure and ground state.", "r²SCAN puts the magnetic metals Cr, Fe and Co too low in energy beside many of their compounds, so one that has been made can seem unstable, most of all where that element is among its competing phases."], "values": {"filled_shells": {"Hf 5d": {"electrons_per_atom": 3.1, "centre_eV": -2.17, "lower_mark_eV": -5.0, "upper_mark_eV": -0.4}, "Co 3d": {"electrons_per_atom": 7.9, "centre_eV": -2.11, "lower_mark_eV": -3.2, "upper_mark_eV": -1.0}, "Au 5d": {"electrons_per_atom": 9.4, "centre_eV": -5.75, "lower_mark_eV": -6.1, "upper_mark_eV": -4.6}}, "states_at_the_fermi_level_per_eV_per_atom": 0.83, "mean_states_per_eV_per_atom_in_ranges_from_the_fermi_level": {"−1.5 to 0 eV": 0.89, "−0.3 to 0 eV": 0.83, "0 to 0.3 eV": 0.87, "0 to 1.5 eV": 1.05}, "shares_at_the_fermi_level_percent": {"Hf 5d": 61, "Co 3d": 22, "Au 5d": 1, "the rest": 16}, "states_at_the_fermi_level_per_eV_per_atom_of_its_element": {"Hf 5d": 0.8, "Co 3d": 0.73, "Au 5d": 0.074}}, "structure": {"cell": {"a": 7.17, "c": 11.392}, "sites": [["Hf", "4c", 0, 0, 0], ["Hf", "16l", 0.1549, 0.6549, 0.1387], ["Co", "8h", 0.3686, 0.8686, 0], ["Au", "4a", 0, 0, 0.25]], "relaxed_in": "r²SCAN", "starting_structure": "a calculated one from the Alexandria database"}, "ground_state": {"method": "r²SCAN", "program": "our DFT code", "energy_above_hull_meV_per_atom": 91, "magnetic_order": "none"}, "notes_on_the_results": {"notes": ["Within 1.5 eV of the Fermi level the density of states, per eV and atom and averaged over about 0.1 eV, is highest (1.39) at +0.65 eV. Within 1.5 eV of the Fermi level it is lowest (0.77) at −0.10 eV."]}, "run_times": {"this_property": ["Our DFT code, r²SCAN single point with density of states (16 atoms, 6×6×6 k-mesh, 12×12×12 k-mesh for the density of states): 51 s on 16 vCPUs (AMD EPYC)."]}}